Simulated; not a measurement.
{"property": "hyperfine couplings of a paramagnetic defect, as ESR and ENDOR would see them", "host": "monoclinic HfO₂", "formula": "HfO2", "defect": "Lu on a site of Hf next to Sc on a site of Hf", "symbol": "Lu_Hf–Sc_Hf", "charge": -1, "spin_S": "1/2", "method": "Every coupling is calculated by DFT, and not measured, in the plane-wave PAW program VASP 6.6.1 (a patched build), with the tensors as in Szász, Hornos, Marsman and Gali (Phys. Rev. B 88, 075202). Each is under its method's name: the screened hybrid HSE06; DD-PBE0, an unscreened hybrid with a share of 1/ε∞ = 0.22 of exact exchange (with ε∞ from r²SCAN in our DFT code); the meta-GGA r²SCAN; or the GGA PBEsol. With less exact exchange a trapped carrier tends to spread further. The cell has 144 sites, on r²SCAN's lattice from our DFT code, with the Γ point alone, a cutoff of 400 eV and the PAW files Hf_sv, Lu, O and Sc_sv. The starting structure and the spin came from an earlier search over sites, shapes and spins, in r²SCAN and HSE06 in our DFT code. HSE06 relaxed it at that spin, aiming at forces under 0.05 eV/Å. Each method was then made self-consistent at that one structure and spin, from HSE06's orbitals. The contact term includes VASP's perturbative term for the core's polarisation at O and Sc, which VASP finds with a GGA's potential in every method. It leaves out the frozen core's polarisation at Hf and Lu. No quadrupole coupling is given for Lu and Hf, as the field gradient there depends too much on the PAW file or on spin–orbit coupling. The calculation is scalar-relativistic, with no spin–orbit coupling, and so has no g shift and no orbital term. It has no vibrations either. Nuclear spins, moments and abundances are from EasySpin's table, after Stone (IAEA INDC(NDS)-0658 and 0650).", "lab_check": "For nuclei other than transition-metal guests' own, the method passed its check against 73 measured couplings of 45 centres: HSE06's median error in a coupling's size was 7%, with 65 within 30%. DD-PBE0's was 7%, r²SCAN's 10% and PBEsol's 19%. HSE06's median error in 16 measured quadrupole couplings' sizes was 8%, and 58 of 71 centres had the point group of their source's model. Signs weren't checked, and many of the measured values were read from abstracts or from others' tables. Another 8 measured centres have no finished calculation.", "known_error": "In tests in HSE06 on a few centres, the largest coupling of the atom with the most spin changed by up to 7% in a cell twice as large (5 centres, in SiC, AlN, Si₃N₄ and HfO₂), by up to 3% with a higher cutoff and finer grids (9 centres), and by under 1% when relaxed further (10). In the first two of those tests, weaker couplings changed by up to 11% and 6%. All of those were at the Γ point. For five more centres in smaller cells of InGaZnO₄, In₂O₃ and ZnO, three of them at a mean-value point, the higher cutoff and finer grids changed none by over 4%. In narrower gaps the spin reaches further, and the errors are larger: for Se⁺ in Si, in PBEsol, 512 sites on a mesh changed the nearest Si's coupling by about 20%, and a weaker one by over a factor of two. Each PAW file was tested on a few small radicals or free ions, against all-electron X2C in PySCF in the same functional, with the coupling's operator by our own code. Each isotope below has VASP's error in a for the worst test with s-like spin, and for the worst with pure p or d spin, whose a comes from polarisation alone, where there was such a test. Those errors are percentages of the all-electron HSE06 value, and a positive one lies on the side away from zero. With p or d spin, much of r²SCAN's and PBEsol's difference from HSE06 in a is this error in the core's treatment, so b and the atoms' spins compare the functionals more fairly. The field gradients weren't tested in that way. Quadrupole couplings of B, Zn, Ga, Ge and In may be somewhat off. Searching 61 defects again, with three times the random moves, found a lower state at 7 of their 183 stable charges (4%).", "definitions": "Couplings are for H = S·A·I, with the state's whole spin S, and include the sign of the isotope's magnetic moment. The isotropic part a is the contact term. The axial part b is half of the dipolar principal value of largest size, so an axial tensor has a + 2b along its axis and a − b across it. At g = 2, 28.0 MHz splits a line by 1 mT. Vzz is the electric field gradient's principal value of largest size, and η is |Vxx − Vyy|/|Vzz|. In the methods other than HSE06, b and Vzz are from the principal values whose axes lie nearest to HSE06's. An atom's spin is the net spin, in electrons, of all the space that is nearer to it than to any other atom, so a vacancy's is shared among its neighbours. The parts by angular momentum are those within its PAW sphere, which misses much of a diffuse orbital and can take in some of a neighbour's. Places are in Å from the defect's middle. They and the axes are in the Cartesian frame of the primitive cell below. A small v is a vacancy.", "notes": ["In the search this charge was never the lowest, at any Fermi level in the gap, so it would be seen only out of equilibrium, as after light or irradiation."], "structure_in_HSE06": {"in_words": "One Sc lies on a 7-fold site of Hf, with 7 O at 2.06 to 2.25 Å. One Lu lies on a 7-fold site of Hf, with 7 O at 2.14 to 2.33 Å. Those two atoms are 4.15 Å apart.", "atoms_as_element_x_y_z_spin": ["Sc -1.54 -1.37 0.24 -0.01", "Lu 1.54 1.37 -0.24 0.00", "O -0.22 -2.77 -0.51 0.06", "O 0.24 -0.28 0.51 0.85", "O -3.05 -2.47 1.24 0.00", "O -0.35 2.35 -0.49 0.02", "O -2.11 0.16 -1.22 0.00", "O -0.68 -1.99 2.16 0.01", "O 2.20 2.84 1.27 0.00", "O -2.60 -2.39 -1.43 0.00", "O 0.71 0.60 -2.17 0.01", "O 2.64 2.90 -1.45 0.00", "O -2.53 0.26 1.43 0.01", "O 3.13 0.13 -1.25 0.00", "O 2.62 0.20 1.47 0.00"]}, "spin_on_all_atoms_by_element": {"HSE06": {"Hf": -0.01, "Lu": 0.0, "O": 1.03, "Sc": -0.01}, "DD-PBE0": {"Hf": -0.01, "Lu": 0.0, "O": 1.03, "Sc": -0.01}, "r²SCAN": {"Hf": -0.02, "Lu": 0.01, "O": 1.03, "Sc": -0.01}, "PBEsol": {"Hf": -0.03, "Lu": 0.01, "O": 1.03, "Sc": -0.01}}, "isotopes": {"¹⁷⁵Lu": {"I": "7/2", "γ/2π_MHz/T": 4.862, "Q_barn": 3.49, "natural_abundance_percent": 97.41, "tests_on_radicals": {"with pure d spin": "none", "with s-like spin": {"all_electron_a_in_HSE06_MHz": 5765, "VASP's_error_percent": {"HSE06": 9, "r²SCAN": 11, "PBEsol": 10}}, "VASP's_error_in_b_in_HSE06_percent": 13}}, "⁴⁵Sc": {"I": "7/2", "γ/2π_MHz/T": 10.359, "Q_barn": -0.22, "natural_abundance_percent": 100.0, "tests_on_radicals": {"with pure d spin": {"all_electron_a_in_HSE06_MHz": -230, "VASP's_error_percent": {"HSE06": 3, "r²SCAN": -24, "PBEsol": 4}}, "with s-like spin": {"all_electron_a_in_HSE06_MHz": 1569, "VASP's_error_percent": {"HSE06": -4, "r²SCAN": 1, "PBEsol": -4}}, "VASP's_error_in_b_in_HSE06_percent": 13}}, "¹⁷O": {"I": "5/2", "γ/2π_MHz/T": -5.774, "Q_barn": -0.0256, "natural_abundance_percent": 0.038, "tests_on_radicals": {"with s-like spin": {"all_electron_a_in_HSE06_MHz": -275, "VASP's_error_percent": {"HSE06": 3, "r²SCAN": 15, "PBEsol": 6}}, "with pure p spin": {"all_electron_a_in_HSE06_MHz": -58.8, "VASP's_error_percent": {"HSE06": 5, "r²SCAN": 69, "PBEsol": 19}}, "VASP's_error_in_b_in_HSE06_percent": 2}}, "¹⁷⁷Hf": {"I": "7/2", "γ/2π_MHz/T": 1.728, "Q_barn": 3.37, "natural_abundance_percent": 18.6, "tests_on_radicals": {"with pure d spin": "none", "with s-like spin": {"all_electron_a_in_HSE06_MHz": 511, "VASP's_error_percent": {"HSE06": 10, "r²SCAN": 10, "PBEsol": 12}}, "VASP's_error_in_b_in_HSE06_percent": -7}}}, "about_the_shells": "No symmetry was imposed on the runs. The approximate point group has those of the crystal's operations that keep the nearby atoms within 0.07 Å (0.2 Å in a flexible network, if its bonds match), and the main spins and their couplings within 15%, in HSE06 or on a mesh if one was run. Spins and tensors are averaged over it, since the supercell and its k-point often have less symmetry than the defect. Where they split like nuclei by more than that, the group found is too low. A shell is the nuclei of one element that lie about as far from the defect's middle and whose principal values match within about 5% of the largest, by symmetry or by chance. Its values are their mean, and its place, neighbours and axis are those of one of them. Only the defect's own atoms, those with the most spin and the most strongly coupled are given, and none that lies nearly as close to the defect's image in the next cell. The values are for one frozen structure, whose spin can be gathered on fewer atoms than ESR finds. A real centre that hops or tunnels between like distortions shows their average, and one on another of the host's sites may differ.", "approximate_point_group": "C1", "shells": [{"nucleus": "¹⁷⁵Lu", "count": 1, "role": "the defect's own", "place_Å": "1.54 1.37 -0.24", "from_the_nearest_atom_with_the_most_spin_Å": 2.24, "neighbours": "7 O at 2.14 to 2.33 Å", "spin_on_each_atom": {"HSE06": -0.001, "DD-PBE0": -0.001, "r²SCAN": 0.008, "PBEsol": 0.011}, "spin_in_its_sphere_in_HSE06": {"s": -0.001, "p": -0.001, "d": -0.006, "f": 0.004}, "isotropic_a_MHz": {"HSE06": -34.7, "DD-PBE0": -34.3, "r²SCAN": -25.4, "PBEsol": -21.8}, "axial_b_MHz": {"HSE06": 1.39, "DD-PBE0": 1.3, "r²SCAN": 2.1, "PBEsol": 1.0}, "principal_values_in_HSE06_MHz": [-37.3, -34.9, -31.9]}, {"nucleus": "⁴⁵Sc", "count": 1, "role": "the defect's own", "place_Å": "-1.54 -1.37 0.24", "from_the_nearest_atom_with_the_most_spin_Å": 2.1, "neighbours": "7 O at 2.06 to 2.25 Å", "spin_on_each_atom": {"HSE06": -0.012, "DD-PBE0": -0.013, "r²SCAN": -0.015, "PBEsol": -0.012}, "spin_in_its_sphere_in_HSE06": {"s": -0.002, "p": -0.003, "d": -0.014}, "isotropic_a_MHz": {"HSE06": -15.0, "DD-PBE0": -14.5, "r²SCAN": -17.2, "PBEsol": -10.3}, "core's_part_of_a_in_HSE06_MHz": 1.94, "axial_b_MHz": {"HSE06": 0.46, "DD-PBE0": 0.46, "r²SCAN": 0.44, "PBEsol": 0.3}, "principal_values_in_HSE06_MHz": [-15.7, -15.2, -14.1], "axis_of_b_in_HSE06": "0.79 0.15 0.60", "quadrupole_coupling_eQVzz/h_MHz": {"HSE06": -5.3, "DD-PBE0": -5.4, "r²SCAN": -6.01, "PBEsol": -6.82}, "η_in_HSE06": 0.98}, {"nucleus": "¹⁷O", "count": 1, "role": "the one with the most spin in HSE06", "place_Å": "0.24 -0.28 0.51", "neighbours": "1 Sc at 2.10 Å, 1 Hf at 2.20 Å and 1 Lu at 2.24 Å", "spin_on_each_atom": {"HSE06": 0.846, "DD-PBE0": 0.829, "r²SCAN": 0.726, "PBEsol": 0.539}, "spin_in_its_sphere_in_HSE06": {"s": 0.011, "p": 0.668}, "isotropic_a_MHz": {"HSE06": -42.7, "DD-PBE0": -40.3, "r²SCAN": -83.5, "PBEsol": -18.8}, "core's_part_of_a_in_HSE06_MHz": 105, "axial_b_MHz": {"HSE06": -124, "DD-PBE0": -122, "r²SCAN": -108, "PBEsol": -78.3}, "principal_values_in_HSE06_MHz": [-291, 81.8, 80.9], "axis_of_b_in_HSE06": "-0.48 0.71 0.51", "quadrupole_coupling_eQVzz/h_MHz": {"HSE06": -15.1, "DD-PBE0": -14.9, "r²SCAN": -12.9, "PBEsol": -8.94}, "η_in_HSE06": 0.04}, {"nucleus": "¹⁷O", "count": 1, "place_Å": "-0.22 -2.77 -0.51", "from_the_nearest_atom_with_the_most_spin_Å": 2.73, "neighbours": "2 Hf at 2.03 to 2.12 Å and 1 Sc at 2.06 Å", "spin_on_each_atom": {"HSE06": 0.056, "DD-PBE0": 0.061, "r²SCAN": 0.083, "PBEsol": 0.102}, "spin_in_its_sphere_in_HSE06": {"s": 0.002, "p": 0.05}, "isotropic_a_MHz": {"HSE06": -10.7, "DD-PBE0": -10.4, "r²SCAN": -15.1, "PBEsol": -7.21}, "core's_part_of_a_in_HSE06_MHz": 8.11, "axial_b_MHz": {"HSE06": -9.7, "DD-PBE0": -10.5, "r²SCAN": -13.7, "PBEsol": -15.7}, "principal_values_in_HSE06_MHz": [-30.1, -1.17, -0.78], "axis_of_b_in_HSE06": "0.39 0.92 0.06", "quadrupole_coupling_eQVzz/h_MHz": {"HSE06": -1.06, "DD-PBE0": -1.14, "r²SCAN": -1.45, "PBEsol": -1.66}, "η_in_HSE06": 0.6}, {"nucleus": "¹⁷O", "count": 1, "place_Å": "-0.11 0.64 3.04", "from_the_nearest_atom_with_the_most_spin_Å": 2.71, "neighbours": "3 Hf at 2.04 to 2.19 Å", "spin_on_each_atom": {"HSE06": 0.05, "DD-PBE0": 0.053, "r²SCAN": 0.064, "PBEsol": 0.073}, "spin_in_its_sphere_in_HSE06": {"s": 0.002, "p": 0.046}, "isotropic_a_MHz": {"HSE06": -10.9, "DD-PBE0": -10.6, "r²SCAN": -13.5, "PBEsol": -6.96}, "core's_part_of_a_in_HSE06_MHz": 7.38, "axial_b_MHz": {"HSE06": -8.87, "DD-PBE0": -9.31, "r²SCAN": -11.0, "PBEsol": -11.6}, "principal_values_in_HSE06_MHz": [-28.7, -2.27, -1.83], "axis_of_b_in_HSE06": "-0.17 -0.04 0.98", "quadrupole_coupling_eQVzz/h_MHz": {"HSE06": -1.53, "DD-PBE0": -1.57, "r²SCAN": -1.63, "PBEsol": -1.52}, "η_in_HSE06": 0.96}, {"nucleus": "¹⁷⁷Hf", "count": 1, "place_Å": "1.05 -0.93 2.45", "from_the_nearest_atom_with_the_most_spin_Å": 2.2, "neighbours": "7 O at 2.04 to 2.23 Å", "spin_on_each_atom": {"HSE06": -0.012, "DD-PBE0": -0.012, "r²SCAN": -0.012, "PBEsol": -0.009}, "spin_in_its_sphere_in_HSE06": {"p": -0.001, "d": -0.012}, "isotropic_a_MHz": {"HSE06": -16.5, "DD-PBE0": -16.2, "r²SCAN": -16.1, "PBEsol": -12.7}, "axial_b_MHz": {"HSE06": -0.7, "DD-PBE0": -0.68, "r²SCAN": -0.63, "PBEsol": -0.38}, "principal_values_in_HSE06_MHz": [-17.9, -16.3, -15.4], "axis_of_b_in_HSE06": "0.39 -0.47 0.80"}, {"nucleus": "¹⁷O", "count": 1, "place_Å": "-0.35 2.35 -0.49", "from_the_nearest_atom_with_the_most_spin_Å": 2.88, "neighbours": "2 Hf at 2.00 to 2.09 Å and 1 Lu at 2.14 Å", "spin_on_each_atom": {"HSE06": 0.019, "DD-PBE0": 0.021, "r²SCAN": 0.033, "PBEsol": 0.044}, "spin_in_its_sphere_in_HSE06": {"s": 0.001, "p": 0.018}, "isotropic_a_MHz": {"HSE06": -4.06, "DD-PBE0": -4.08, "r²SCAN": -6.65, "PBEsol": -4.25}, "core's_part_of_a_in_HSE06_MHz": 2.88, "axial_b_MHz": {"HSE06": -3.66, "DD-PBE0": -3.95, "r²SCAN": -5.67, "PBEsol": -7.05}, "principal_values_in_HSE06_MHz": [-11.4, -0.46, -0.34], "axis_of_b_in_HSE06": "0.05 0.83 -0.55", "quadrupole_coupling_eQVzz/h_MHz": {"HSE06": 0.99, "DD-PBE0": 1.01, "r²SCAN": 1.13, "PBEsol": 1.13}, "η_in_HSE06": 0.13}, {"nucleus": "¹⁷⁷Hf", "count": 1, "place_Å": "1.46 -3.89 -0.22", "from_the_nearest_atom_with_the_most_spin_Å": 3.87, "neighbours": "7 O at 2.03 to 2.27 Å", "spin_on_each_atom": {"HSE06": 0.0, "DD-PBE0": 0.0, "r²SCAN": -0.001, "PBEsol": -0.001}, "isotropic_a_MHz": {"HSE06": -2.16, "DD-PBE0": -2.28, "r²SCAN": -3.35, "PBEsol": -3.62}, "axial_b_MHz": {"HSE06": 0.04, "DD-PBE0": 0.04, "r²SCAN": 0.03, "PBEsol": 0.0}, "principal_values_in_HSE06_MHz": [-2.21, -2.19, -2.09]}], "agreement_between_methods": {"about": "Each is against HSE06. The overlap is 1 − Σ|s − s′|/Σ(|s| + |s′|) over all atoms, and is 1 where their spins are the same. The counts and the mean are over the shells above that have a principal value of 5 MHz or more in HSE06, and the mean is of the changes' sizes, in the principal value whose axis lies nearest to that of HSE06's largest. DD-PBE0 has nearly HSE06's share of exact exchange in this host, so their agreement is little test.", "DD-PBE0": {"overlap_of_the_atoms'_spins": 0.98, "shells_with_the_same_sign_of_a": "7 of 7", "same_strongest_shell": true, "mean_change_in_the_largest_principal_value_percent": 3}, "r²SCAN": {"overlap_of_the_atoms'_spins": 0.88, "shells_with_the_same_sign_of_a": "7 of 7", "same_strongest_shell": true, "mean_change_in_the_largest_principal_value_percent": 23}, "PBEsol": {"overlap_of_the_atoms'_spins": 0.7, "shells_with_the_same_sign_of_a": "7 of 7", "same_strongest_shell": true, "mean_change_in_the_largest_principal_value_percent": 35}}, "host_crystal": {"space_group": "P2_1/c", "primitive_cell_Å": ["5.1136 0.0000 -0.0068", "0.0000 5.1816 0.0000", "-0.8647 0.0000 5.2237"], "supercell_matrix": [[-1, 2, -1], [1, 2, 1], [2, -1, -1]], "nearest_image_Å": 12.4}, "run_times": ["a rough start in PBEsol or PBEsol+U, an HSE06 relaxation, and the couplings in HSE06 and then in the three other methods, in VASP (144 atoms): 11,410 s on 16 vCPUs (Intel Xeon)."]}